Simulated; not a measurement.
{"formula": "Ca6GaN5", "space_group": "P6_3/mcm", "property": "point defect", "of": {"defect": "Fe on Ga's site"}, "method": {"name": "r²SCAN supercell at one k-point, searched from several starting structures in PBEsol, relaxed in VASP, given its energies by single points in our DFT code, corrected for its size, and set against HSE06's band edges", "program": "VASP 6.6.1 for the supercells' structures, with our DFT code for their energies, our DFT code for the band edges and the permittivity, and pydefect 0.10.1 for the correction", "known_error": "Twenty-nine levels of Ti to Cu, nearly all in tetrahedral semiconductors, were 0.2 eV from measured ones on average, but both in gaps of over 3.5 eV were 0.8 too high; formation energies were 0.5 eV off for Schottky and Frenkel pairs, nearly all in halides, and a like calculation of neutral oxygen vacancies was 0.8 eV off. All those tests but the oxygen vacancies' had VASP's energies for the supercells, and not our DFT code's. The cells weren't relaxed again in our DFT code, which would usually change the energies only slightly."}, "notes": ["Charges from +3 to −3 were calculated, in a supercell of 72 atoms whose images lie 10.9 Å apart. There, at one mean-value k-point, away from Γ, VASP relaxed 34 defect structures with PBEsol, and then, with r²SCAN, the best at each charge that the defect held. A relaxation stops, often at its first step in the second functional, once it is predicted to gain under 4 meV more in the first or 8 meV in the second, and that gain is counted. One that runs out of steps may have up to 50 meV left. The size correction (after Kumagai and Oba) uses a static permittivity of 13.4 to 14.7 by axis."], "caution": "Some of these results are doubtful; see the notes after them.", "values": {"host_band_gap_eV": 1.63, "stable_charges": [2, 1, 0], "further_charges_may_be_stable": true, "transition_levels": [{"charges": "+2/+1", "above_valence_band_eV": 0.13, "below_conduction_band_eV": 1.5}, {"charges": "+1/0", "above_valence_band_eV": null, "below_conduction_band_eV": null}], "formation_energy_with_fermi_level_at_valence_band_top_eV": {"+3": -1.42, "+2": -1.79, "+1": -1.66, "0": null}, "formation_energy_with_fermi_level_in_mid_gap_eV": -0.84, "growth_for_these_energies": {"favours_the_defect": "most", "chemical_potentials_from_elements_at_0_K_eV": {"Fe": -0.36, "Ga": -0.63}, "in_equilibrium_with": ["solid Ca₆FeN₅ from the Materials Project"]}, "unpaired_electrons": {"+2": 1, "+1": 2}}, "structure": {"cell": {"a": 6.287, "c": 12.131}, "sites": [["Ca", "12k", 0.4099, 0, 0.1228], ["Ga", "2a", 0, 0, 0.25], ["N", "4d", "1/3", "2/3", 0], ["N", "6g", 0.7036, 0, 0.25]], "relaxed_in": "r²SCAN", "starting_structure": "a calculated one from the Materials Project"}, "ground_state": {"method": "r²SCAN", "program": "our DFT code", "energy_above_hull_meV_per_atom": 0, "magnetic_order": "none"}, "notes_on_the_results": {"notes": ["Aligned by the mean electrostatic potential, HSE06's valence-band top lies 0.47 eV below r²SCAN's, and its conduction-band bottom 0.10 eV above r²SCAN's, whose gap is 1.06 eV with the supercell's settings. Unless it is said below, a deep level stays put while those edges move, so its depth changes by that edge's shift.", "The formation energies and levels are from single points in our DFT code with r²SCAN, at the same k-point, on the structures that VASP relaxed: the perfect cell's and the defect's at charges of +3, +2, +1 and −1. The elements' energies are our DFT code's too, as the chemical potentials are. The structures, the spins, the orbitals that decide which states count and the band masses are VASP's. So are r²SCAN's own gap and band edges above, and the energy by which the perfect crystal traps a carrier, which therefore compares only roughly with the energies here.", "The level (+1/0) isn't given: a further electron may well be held like the one before it, but this method can't show how deeply. It isn't known whether the defect can turn negative.", "At a charge of +1, with two unpaired electrons and 89% of the atoms' spin on one Fe, it has 3 N at 1.72 Å, where Ga had 3 N at 1.86 Å. At a charge of +2, with one unpaired electron and 69% of the atoms' spin on one Fe, it has 3 N at 1.68 to 1.71 Å, where Ga had 3 N at 1.86 Å.", "Where Fe has a partly filled d or f shell, its levels are less sure, since r²SCAN misplaces such a shell. At a charge of +3 a state with two unpaired electrons lay lowest in PBEsol, but had some of its charge in a band. So the one that was kept, with no unpaired electrons, may be an excited state, and that charge more stable than it seems. That near the valence-band top, and at so high a charge, (+2/+1) may not lie in the gap at all, given the error of the correction for the cell's size.", "These numbers aren't settled, and are only for information. With the Fermi level at the valence-band top, the formation energy came out at −0.05 eV or less at a charge of 0. A bound isn't a run's energy, but that of the next charge with a weakly bound carrier added.", "With the Fermi level at the valence-band top, the formation energy is 3.31 eV at a charge of −1. By these runs that charge is never stable, and in a larger cell the defect may not keep it.", "N₂ is taken as no richer than at 1000 K and 1 bar, and all else is at 0 K. When neutral it costs about nothing, so it mixes freely with the host.", "At a charge of +3, where it isn't stable, the last carriers may be the band's own, which only so small a cell holds near the defect. The level (+2/+1) lies inside r²SCAN's own valence band, and would leave the gap if it moved with that edge to HSE06's. By this method, the last hole at a charge of +2 is bound hardly more deeply, if at all, than one that traps itself in the perfect crystal, which gains 0.24 eV with its self-interaction avoided. So it may belong or pass to the host, and that charge may not be stable. Only the nearest neighbours are listed, so longer bonds may be left out.", "The remaining notes are on the crystal's structure and ground state.", "At its size, the gap in r²SCAN is typically 20 to 40% too narrow, by our tests, and can be under half the real one."]}, "run_times": {"this_property": ["Our DFT code, r²SCAN single point (24 atoms, 32 k-points): 11 s on 4 vCPUs (AMD EPYC).", "Our DFT code, HSE06 single point with band energies (24 atoms, 75 k-points, bands at 1 k-point): 2.5 min on 16 vCPUs (AMD EPYC).", "Our DFT code, r²SCAN single point with band energies (24 atoms, 75 k-points, bands at 4 k-points): 15 s on 4 vCPUs (AMD EPYC).", "Our DFT code, r²SCAN DFPT Γ-point phonons, permittivity and Born charges with their ground state (24 atoms, 75 k-points, further k-points of its own for the field's response): 82 s on 16 vCPUs (AMD EPYC).", "pydefect, finite-size charge corrections, 36 runs: 2 to 3 s each on 4 vCPUs, summing to 79 s.", "Our DFT code, r²SCAN single point, 5 runs (72 atoms, 1 k-point): from 30 s to 4.8 min (spin-polarised, charged cell) on 4 vCPUs (Intel Xeon), summing to 9.1 min.", "Its runs, timed or not, include those on the perfect crystal, and any on an element, but not those behind its hull of competing phases."]}}